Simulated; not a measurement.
{"formula": "Cs2NpI2Br4", "space_group": "I4/mmm", "property": "relaxed structure and formation energy", "method": {"name": "r²SCAN+rVV10", "program": "dft", "known_error": "On compounds of Pa to Cm in our tests, with or without rVV10, it missed over 50 measured formation enthalpies by 0.07 to 0.08 eV per atom and 147 volumes by 2.2% on average."}, "notes": ["A learned potential took the relaxation's first steps, and DFT finished it. No distortion of lower symmetry was looked for, except any that an order of spins or orbitals brings, so the crystal may be unstable against one.", "The hull is built from a list of measured and predicted phases of these elements, in the same method. Most of those were relaxed by a learned potential and then loosely by DFT, which in a few left the potential's cell as it was.", "In our tests the cohesive energies of Th to Cm missed by up to 1 eV per atom.", "Our list of phases has no other structure of this formula, so none was compared.", "A partly filled 5f shell has several states in r²SCAN, and a calculation can end in one that is up to 0.1 eV per atom above the lowest, with another gap and another ranking of the magnetic orders.", "The moments on neptunium are the spins alone, without the orbital moment, which opposes the spin and is usually as large or larger. The real moments on neptunium, and their order, may be quite different, or they may vanish.", "Neptunium has no stable isotope, so this crystal is radioactive.", "The calculation leaves out spin–orbit coupling, which may narrow its gap.", "r²SCAN+rVV10 can choose the wrong magnetic order, or give one to a crystal that really has none."], "caution": "Some of these results are doubtful; see the notes after them.", "structure": {"cell": {"a": 7.962, "c": 11.341}, "sites": [["Cs", "4d", 0, 0.5, 0.25], ["Np", "2a", 0, 0, 0], ["I", "4e", 0, 0, 0.2639], ["Br", "8h", 0.2445, 0.2445, 0]], "relaxed_in": "r²SCAN+rVV10", "before_relaxation": {"source": "a calculated one from the Alexandria database", "space_group": "I4/mmm", "cell": {"a": 8.266, "c": 11.721}, "sites": [["Cs", "4d", 0, 0.5, 0.25], ["Np", "2a", 0, 0, 0], ["I", "4e", 0, 0, 0.2578], ["Br", "8h", 0.2367, 0.2367, 0]]}}, "values": {"formation_energy_eV_per_atom": -1.79, "energy_above_hull_meV_per_atom": 6, "cohesive_energy_eV_per_atom": 3.49, "band_gap_eV": 1.48, "gap_is_direct": true, "least_direct_gap_eV": 1.48, "density_g_per_cm3": 4.97, "volume_Å3_per_atom": 39.94, "magnetic_order": "ferromagnetic", "kind_of_order_is_decided_in_this_method": false, "net_moment_μB_per_formula_unit": 3.0, "dimensions_of_bonding": 3, "is_polar": false, "nearest_neighbours_Å": {"Np–Br": 2.75, "Np–I": 2.99, "Cs–I": 3.98}, "neighbours": {"Cs": "4 I at 3.98 Å and 8 Br at 4.00 Å [CsI₄Br₈ cuboctahedron]", "Np": "4 Br at 2.75 Å and 2 I at 2.99 Å [NpBr₄I₂ octahedron]", "I": "1 Np at 2.99 Å and 4 Cs at 3.98 Å", "Br": "1 Np at 2.75 Å and 4 Cs at 4.00 Å"}, "lowest_mixture_of_other_formulas": [{"formula": "Cs2NpBr6", "space_group": "Fm-3m", "share_of_atoms": 0.667, "formation_energy_eV_per_atom": -1.94, "structure_is_from": "the Materials Project"}, {"formula": "Cs2NpI6", "space_group": "Fm-3m", "share_of_atoms": 0.333, "formation_energy_eV_per_atom": -1.507, "structure_is_by_analogy": true}], "energy_above_that_mixture_meV_per_atom": 6}, "notes_on_the_results": {"notes": ["The formation energy is relative to bcc Cs, α-Np, solid I₂ and solid Br₂.", "The magnetic order is undecided, since the states that were compared may fill their orbitals differently.", "The band gap is direct, at the zone-boundary point k = (0.5, 0, 0.5). Both edges of the gap belong to the majority spin. r²SCAN puts the filled 5f levels of neptunium too high and the empty ones too low, so the real gap may be much wider than r²SCAN's, as it was by 1.5 to 2 eV in our tests of three dioxides. Here k is in the reciprocal axes of the conventional cell.", "Its bands and formation energy have no values with spin–orbit coupling, since the further runs for that didn't find the crystal's gap again, even without the coupling. In r²SCAN+rVV10 their gaps are 1.40 eV with it and 0.61 eV without it, on their own k-mesh."]}, "run_times": {"relaxation_and_ground_state": ["The learned potential PET-OMat, first guess at the structure, which DFT may not use (9 atoms): 8 s on 4 vCPUs (AMD EPYC).", "r²SCAN+rVV10 single point, 6 runs: from 32 s (9 atoms, 16 k-points, light settings) to 96 s (9 atoms, 3×3×3 k-mesh, spin-polarised) on 4 vCPUs (Intel Xeon), summing to 6.2 min.", "r²SCAN+rVV10 single point, 2 runs (18 atoms, spin-polarised): 27 s (16 k-points, light settings) and 2.2 min (72 k-points) on 16 vCPUs (Intel Xeon).", "r²SCAN+rVV10 relaxation, 7 runs (spin-polarised): from 33 s (9 atoms, 5×5×5 k-mesh, 2 steps) to 6.3 min (18 atoms, 32 k-points, 2 steps) on 16 vCPUs (Intel Xeon), summing to 19 min.", "r²SCAN+rVV10 relaxation (18 atoms, 72 k-points, spin-polarised, 2 steps): 2.5 min on 32 vCPUs (Intel Xeon).", "r²SCAN+rVV10 single point with band energies, 3 runs (9 atoms, 5×5×5 k-mesh, spin-polarised): from 28 s (bands at 29 k-points) to 49 s (bands at 30 k-points) on 16 vCPUs (Intel Xeon), summing to 1.9 min.", "r²SCAN+rVV10 single point with band energies (9 atoms, 16 k-points, bands at 13 k-points, spin-polarised): 91 s on 4 vCPUs (Intel Xeon).", "r²SCAN+rVV10+SOC single point with band energies (9 atoms, 16 k-points, bands at 13 k-points): 79 s on 16 vCPUs (Intel Xeon).", "Together these used 8.4 vCPU-hours."]}}